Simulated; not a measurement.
{"formula": "HoPO4", "space_group": "I4_1/amd", "property": "the optical frequencies, with the atoms that move in each", "method": {"name": "lattice dynamics at Γ, starting from the crystal as relaxed in PBEsol", "program": "our DFT code", "run_in": "PBEsol", "as_run": ["Our DFT code calculated the vibrations at Γ by perturbation theory in PBEsol, for the relaxed crystal."], "in_general": "The harmonic frequencies at the zone centre of the primitive cell are calculated in the ground state's own method and magnetic order, for a metal or an insulator. They leave out the longitudinal shift, anharmonicity and the rest of the zone, so they can't show that a crystal is stable. Against 15 or more crystals' measurements, r²SCAN's and HSE06's highest frequency was typically 2 or 3% off, more if soft. Our DFT code gives the force constants, or VASP the forces on displaced atoms, from which our own scripts take them. The scripts impose the crystal's symmetry and the acoustic sum rule, and find the modes.", "caveats": ["Our PAW files hold the 4f electrons of Ho in the core, as those of a trivalent ion, so its 4f moments and levels are left out unless a method treats that shell by name."]}, "notes": ["Our DFT code calculated the vibrations at Γ by perturbation theory in PBEsol, for the relaxed crystal."], "structure": {"origin_choice": 2, "cell": {"a": 6.857, "c": 5.975}, "sites": [["Ho", "4a", 0, 0.75, 0.125], ["P", "4b", 0, 0.25, 0.375], ["O", "16h", 0, 0.0739, 0.2128]], "relaxed_in": "PBEsol", "starting_structure": "a measured one from the Crystallography Open Database"}, "values": {"lowest_optical_vibration_at_Γ_in_cm⁻¹": 112, "highest_vibration_at_Γ_without_the_longitudinal_shift_in_cm⁻¹": 1042}, "notes_on_the_results": {"notes": ["Optical vibrations at Γ in cm⁻¹, each with the element that has the largest share of its kinetic energy: 112 (100% O), 130 (×2, 74% Ho), 141 (94% Ho), 182 (×2, 72% O), 198 (×2, 50% O), 224 (100% O), 268 (55% O), 295 (×2, 73% O), 303 (66% O), 310 (100% O), 331 (×2, 95% O), 395 (100% O), 469 (100% O), 492 (×2, 71% O), 540 (100% O), 550 (×2, 78% O), 608 (65% O), 629 (70% O), 961 (100% O), 970 (×2, 59% O), 974 (100% O), 999 (×2, 59% O), 1040 (55% O), 1042 (61% O). In a polar crystal these are the transverse frequencies.", "Each element's frequency in cm⁻¹, if one of its atoms moved in every primitive cell, all in step, with the other atoms held, as a root mean square over sites and directions: Ho 154, P 717 and O 582. The root mean square of all the frequencies at Γ, with the three acoustic ones as zero, is 562 cm⁻¹."]}, "run_times": {"this_calculation": ["Our DFT code, PBEsol DFPT Γ-point phonons with their ground state (12 atoms, 4×4×4 k-mesh): 1.9 min on 4 vCPUs (Intel Xeon)."]}}